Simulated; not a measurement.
{"molecule": "ScCp", "what": "How (cyclopentadienyl)scandium ionises, takes up an electron and breaks into ions, in the gas", "formula": "C5H5Sc", "ligands": {"Cp": "cyclopentadienyl"}, "about": "Each species is calculated as one molecule in vacuum, in its lowest form found. Molecules are chosen to fill series, and some have never been made.", "series": ["The ions of MCp, in the gas", "The ions of ScX, in the gas", "The ions of ScCpₙ, in the gas", "Ions by the loss of Cp from MCp, in the gas", "Ions by the loss of X from ScX, in the gas", "Ions by the loss of Cp from ScCpₙ, in the gas"], "method": {"program": "PySCF 2.15.1, with density fitting. Our own code converges most of its orbitals, by direct minimisation, moves the atoms, and does some of its sums in a faster order.", "structures": "Relaxed in ωB97X-D3(BJ) and def2-TZVP (def2-SVP on C and H past 12 atoms), with core potentials beyond Kr, and with diffuse s and p functions for an anion. Differences of its forces gave the harmonic vibrations. Hirshfeld's charges and spins rest on spherical, spin-restricted Hartree–Fock atoms in their ground configurations, with fractional fillings.", "search": "A neutral's shapes, conformers and spins were searched with the learned potential OrbMol-v2, and then with DFT. Each ion was relaxed in its likely spins, first in def2-SVP, from the neutral's structure, from forms that the potential proposed and, with up to 8 atoms, from stretched and bent ones. It's the lowest form that any start reached, even if its bonds changed. Other isomers weren't searched for, and may lie lower.", "energies": "Differences of single points on those structures, with all electrons and scalar relativity (X2C), in x2c-TZVPPall with diffuse s, p and d functions (on H, x2c-TZVPall with a diffuse s). Each electronic state is the lowest found in ωB97X-D3(BJ), and the other methods start from it. Open shells are unrestricted, and so is a singlet where that was found to lower it. The main method is ωB97M-V, whose VV10 term is added after convergence, and B2GP-PLYP is a double hybrid. Each species has the spin that is lowest in ωB97M-V, unless all three other functionals put another lower. PBE0, and r²SCAN more so, tend to spread a hole or an extra electron too widely, which makes such ions too stable. An anion counts only if it holds its electron, in ωB97M-V and at its own structure, since the energy of one that doesn't depends on the basis.", "CCSD(T)": "On BHandHLYP's determinant of the same state, in x2c-QZVPPall with diffuse s to f functions (on H, x2c-TZVPPall with diffuse s and p). The empty orbitals are cut to the natural ones with fillings over about 10⁻⁴, and MP2 adds the rest. The valence is correlated, with the outer core of groups 1 to 12 and the filled d shell of groups 13 and 14. It isn't extrapolated to a complete basis.", "shared_terms": "Every method's value includes the same spin–orbit shift, from two-component X2C with Boettger's screening, in a split-valence basis, with 30% exact and 70% non-collinear Slater exchange, whose spin part is scaled where a transition metal's spin would otherwise change. In tests that scaling itself lowered a state by up to 0.14 eV (2% of an ionisation energy), and which states had it isn't recorded. The shift can also miss much of a degenerate level's lowering, which matters most in small radicals of heavy metals. Adiabatic values and thresholds are for 0 K, with the same unscaled zero-point energies. Vertical ones have none. An affinity is positive where the anion lies below the neutral.", "neutrals_whose_search_was_refined_in_PBE0-D3(BJ)_in_dft": ["Cp"]}, "checks_against_measurements": ["On 24 measured vertical ionisation energies of transition metals' compounds (d⁰ and d¹⁰ halides and oxides, metallocenes and two carbonyls), ωB97M-V is off by a mean of 0.22 eV (2.3%), which passes the limit of 5% that was set beforehand, as do its trends. It had no case like this one, so this counts as unchecked.", "On 23 measured adiabatic ionisation energies of transition metals' compounds (small oxides, carbonyls, Cp compounds and three monofluorides), ωB97M-V is off by a mean of 0.22 eV (2.9%), which passes the limit of 5% that was set beforehand, as do its trends. It had no case like this one, so this counts as unchecked.", "On 36 measured adiabatic electron affinities of transition metals' compounds (mostly oxides and carbonyls, with only two halides), ωB97M-V is off by a mean of 0.20 eV (9.8%), which passes the limit of 12% that was set beforehand, as do its trends. It had no case like this one, so this counts as unchecked.", "On 14 measured vertical detachment energies (two thirds of them of metal halides' closed-shell anions), ωB97M-V is off by a mean of 0.13 eV (2.7%), but that is too few to judge. It gave no value for 1 more. Its mean signed error is -2.0%, and its largest is 0.22 eV. Its differences between related molecules are 17% off, and 5 of the 5 that are clearly not zero have the right sign. The other methods' mean errors are PBE0-D3(BJ) 11.1% on 14, r²SCAN-D4 15.0% on 14, B2GP-PLYP-D3(BJ) 5.4% on 14, CCSD(T) 1.2% on 14.", "On 16 measured thresholds of dissociative ionisation (of halomethanes, three hydrides and three carbonyls), ωB97M-V is off by a mean of 0.25 eV (2.1%), which passes the limit of 3% that was set beforehand, as do its trends. It had no case like this one, so this counts as unchecked.", "Vertical affinities and the other thresholds have no check of their own."], "check_of_the_search": "120 of these molecules, of up to 25 atoms, were drawn at random and calculated again from other starts, with twice the search. Of 63 main-group ones, 59 kept their ionisation energies and adiabatic affinity within 0.05 eV (about 0.5% of an ionisation energy), and in 1 a value changed by over 0.2 eV or only one search found the ion. Of 57 with a transition metal, 54 kept their ionisation energies and adiabatic affinity within 0.05 eV (about 0.5% of an ionisation energy), and in none a value changed by over 0.2 eV or only one search found the ion.", "check_in_a_second_code": "Psi4 1.11 repeated ωB97M-V's single points for 56 small molecules drawn at random, from its own first guess and with no search for the electronic state. Of 99 adiabatic ionisation energies and affinities, 88 agree within 0.02 eV (about 0.2% of an ionisation energy, or 1% of an affinity), and 9 differ by over 0.1 eV. In 8 of those Psi4's total energies are the higher, as they would be if it stopped in a higher state. The median difference is 0.3 meV. ", "doubts": ["Some of these results are doubtful; see the notes after them."], "ionisation": {"vertical_ionisation_energy": {"eV": {"ωB97M-V": 5.38, "PBE0-D3(BJ)": 5.51, "r²SCAN-D4": 5.54, "B2GP-PLYP-D3(BJ)": 5.5, "CCSD(T)": 5.58}, "agreement": "They agree on its sign, and span 0.20 eV (4% of ωB97M-V's).", "of_which_eV": {"spin–orbit": 0.0}}, "adiabatic_ionisation_energy": {"eV": {"ωB97M-V": 5.33, "PBE0-D3(BJ)": 5.45, "r²SCAN-D4": 5.5, "B2GP-PLYP-D3(BJ)": 5.46, "CCSD(T)": 5.51}, "agreement": "They agree on its sign, and span 0.18 eV (3% of ωB97M-V's).", "of_which_eV": {"zero-point": 0.01, "spin–orbit": 0.0}}, "the_ion's_relaxation_from_the_neutral's_structure_in_ωB97M-V_eV": -0.06, "the_orbital_that_is_emptied_in_ωB97M-V": {"percent_on": {"Sc 4s": 86, "beyond the free atoms' filled and partly filled shells": 10}, "rms_radius_Å": 2.1, "without_that_electron_it_is_a": "doublet"}}, "attachment": {"vertical_electron_affinity": {"eV": {"ωB97M-V": 0.59, "PBE0-D3(BJ)": 0.5, "r²SCAN-D4": 0.49, "B2GP-PLYP-D3(BJ)": 0.53, "CCSD(T)": 0.77}, "agreement": "They agree on its sign, and span 0.28 eV (47% of ωB97M-V's).", "of_which_eV": {"spin–orbit": 0.0}}, "adiabatic_electron_affinity": {"eV": {"ωB97M-V": 0.66, "PBE0-D3(BJ)": 0.54, "r²SCAN-D4": 0.53, "B2GP-PLYP-D3(BJ)": 0.63, "CCSD(T)": 0.82}, "agreement": "They agree on its sign, and span 0.29 eV (44% of ωB97M-V's).", "of_which_eV": {"zero-point": 0.02, "spin–orbit": 0.0}}, "anion's_vertical_detachment_energy": {"eV": {"ωB97M-V": 0.67, "PBE0-D3(BJ)": 0.57, "r²SCAN-D4": 0.56, "B2GP-PLYP-D3(BJ)": 0.63, "CCSD(T)": 0.85}, "agreement": "They agree on its sign, and span 0.29 eV (43% of ωB97M-V's).", "of_which_eV": {"spin–orbit": 0.0}}, "the_ion's_relaxation_from_the_neutral's_structure_in_ωB97M-V_eV": -0.06, "the_extra_electron's_orbital_in_the_relaxed_anion_in_ωB97M-V": {"percent_on": {"Sc 4s": 76, "beyond the free atoms' filled and partly filled shells": 21}, "rms_radius_Å": 2.9, "without_that_electron_it_is_a": "triplet"}}, "breaking": {"a_threshold_is": "The least energy that an electron has to bring, for two parts at rest in their lowest forms. An ion can appear later than that, since no barrier or rate of breaking is calculated, and attachment happens only at the molecule's resonances, which aren't calculated either. A negative threshold means that the step gives out energy. To break a bond into neutrals or an ion pair, an electron usually has to excite the molecule first, which can take several eV more than the energy given. Only the breaks that are listed were calculated, and another, such as one within a ligand or the loss of H2 or HX, may need less.", "breaks": [{"parts": [{"species": "Sc", "name": "scandium atom", "spins": {"Sc": "doublet", "Sc⁺": "triplet"}, "in_ωB97M-V_eV": {"adiabatic ionisation energy": 6.47}, "notes": ["The lowest form found of Sc⁻ doesn't hold its electron in ωB97M-V."]}, {"species": "Cp", "name": "cyclopentadienyl radical", "spins": {"Cp": "doublet", "Cp⁺": "triplet", "Cp⁻": "singlet"}, "in_ωB97M-V_eV": {"adiabatic ionisation energy": 8.32, "adiabatic electron affinity": 1.78}}], "thresholds": [{"bond dissociation energy at 0 K": "ScCp → Sc + Cp", "eV": {"ωB97M-V": 3.42, "PBE0-D3(BJ)": 3.77, "r²SCAN-D4": 3.94, "B2GP-PLYP-D3(BJ)": 3.54, "CCSD(T)": 3.61}, "agreement": "They agree on its sign, and span 0.52 eV (15% of ωB97M-V's).", "of_which_eV": {"zero-point": -0.13, "spin–orbit": 0.0}}, {"dissociative ionisation": "e⁻ + ScCp → Sc⁺ + Cp + 2 e⁻", "eV": {"ωB97M-V": 9.89, "PBE0-D3(BJ)": 10.11, "r²SCAN-D4": 10.07, "B2GP-PLYP-D3(BJ)": 10.01, "CCSD(T)": 10.17}, "agreement": "They agree on its sign, and span 0.28 eV (3% of ωB97M-V's).", "of_which_eV": {"zero-point": -0.13, "spin–orbit": 0.0}, "dissociation_energy_of_ScCp⁺_into_these_in_ωB97M-V_eV": 4.56}, {"dissociative ionisation": "e⁻ + ScCp → Sc + Cp⁺ + 2 e⁻", "eV": {"ωB97M-V": 11.74, "PBE0-D3(BJ)": 12.02, "r²SCAN-D4": 12.14, "B2GP-PLYP-D3(BJ)": 11.72, "CCSD(T)": 12.0}, "agreement": "They agree on its sign, and span 0.42 eV (4% of ωB97M-V's).", "of_which_eV": {"zero-point": -0.05, "spin–orbit": 0.0}, "dissociation_energy_of_ScCp⁺_into_these_in_ωB97M-V_eV": 6.41}, {"dissociative attachment": "e⁻ + ScCp → Sc + Cp⁻", "eV": {"ωB97M-V": 1.64, "PBE0-D3(BJ)": 2.04, "r²SCAN-D4": 2.26, "B2GP-PLYP-D3(BJ)": 1.7, "CCSD(T)": 1.79}, "agreement": "They agree on its sign, and span 0.62 eV (38% of ωB97M-V's).", "of_which_eV": {"zero-point": -0.13, "spin–orbit": 0.0}, "dissociation_energy_of_ScCp⁻_into_these_in_ωB97M-V_eV": 2.3}, {"ion pair": "e⁻ + ScCp → Sc⁺ + Cp⁻ + e⁻", "eV": {"ωB97M-V": 8.11, "PBE0-D3(BJ)": 8.38, "r²SCAN-D4": 8.38, "B2GP-PLYP-D3(BJ)": 8.17, "CCSD(T)": 8.35}, "agreement": "They agree on its sign, and span 0.27 eV (3% of ωB97M-V's).", "of_which_eV": {"zero-point": -0.13, "spin–orbit": 0.0}}]}], "notes": ["In ωB97M-V the lowest dissociative ionisation here is e⁻ + ScCp → Sc⁺ + Cp + 2 e⁻, at 9.89 eV. It's the lowest in the other methods too."]}, "structures": [{"species": "ScCp", "spin": "triplet", "⟨S²⟩_in_ωB97M-V": 2.0, "spins_relaxed": ["singlet", "triplet"], "electronic_energies_of_other_low_spins_over_this_one_eV": {"singlet": {"ωB97M-V": 0.12, "PBE0-D3(BJ)": 0.22, "r²SCAN-D4": 0.19, "B2GP-PLYP-D3(BJ)": 0.14, "note": "This is a mixture of spins (⟨S²⟩ is 1.00 in ωB97M-V), so the pure singlet's gap may differ much. It's probably about twice as large."}}, "starts_relaxed": {"by the learned potential": 50, "by DFT": 2}, "in_ωB97X-D3(BJ)": {"parts": [{"part": "Sc", "count": 1, "Hirshfeld_charge_e": 0.21, "Hirshfeld_spin": 1.82}, {"part": "Cp", "count": 1, "distances_Å": {"Sc–C": [2.401, 2.418, 2.44, 2.468, 2.482]}, "Hirshfeld_charge_e": -0.21, "Hirshfeld_spin": 0.18}], "zero_point_energy_eV": 2.271, "atoms_Å": "Sc 0.000 0.000 0.000; C -0.095 1.806 -1.638; C -0.800 2.213 -0.476; C 0.142 2.344 0.578; C 1.419 2.018 0.062; C 1.271 1.689 -1.301; H -0.526 1.626 -2.613; H -1.859 2.422 -0.414; H -0.073 2.659 1.589; H 2.346 2.013 0.618; H 2.065 1.380 -1.967"}}, {"species": "ScCp⁺", "spin": "doublet", "⟨S²⟩_in_ωB97M-V": 0.75, "spins_relaxed": ["doublet", "quartet"], "starts_relaxed": {"by the learned potential": 28, "by DFT": 4}, "in_ωB97X-D3(BJ)": {"parts": [{"part": "Sc", "count": 1, "Hirshfeld_charge_e": 0.94, "Hirshfeld_spin": 0.9}, {"part": "Cp", "count": 1, "distances_Å": {"Sc–C": [2.322, 2.34, 2.358, 2.387, 2.399]}, "Hirshfeld_charge_e": 0.06, "Hirshfeld_spin": 0.1}], "zero_point_energy_eV": 2.281, "atoms_Å": "Sc 0.000 0.000 0.000; C -0.130 1.722 -1.648; C -0.840 2.128 -0.490; C 0.096 2.247 0.576; C 1.380 1.911 0.065; C 1.234 1.590 -1.306; H -0.557 1.553 -2.628; H -1.897 2.351 -0.438; H -0.120 2.587 1.580; H 2.310 1.928 0.617; H 2.030 1.295 -1.977"}}, {"species": "ScCp⁻", "spin": "doublet", "⟨S²⟩_in_ωB97M-V": 0.76, "spins_relaxed": ["doublet", "quartet"], "starts_relaxed": {"by the learned potential": 28, "by DFT": 4}, "in_ωB97X-D3(BJ)": {"parts": [{"part": "Sc", "count": 1, "Hirshfeld_charge_e": -0.51, "Hirshfeld_spin": 0.88}, {"part": "Cp", "count": 1, "distances_Å": {"Sc–C": [2.48, 2.484, 2.526, 2.533, 2.56]}, "Hirshfeld_charge_e": -0.49, "Hirshfeld_spin": 0.12}], "zero_point_energy_eV": 2.25, "atoms_Å": "Sc 0.000 0.000 0.000; C -0.937 1.057 -2.134; C -1.772 -0.031 -1.810; C -2.403 0.254 -0.576; C -1.951 1.525 -0.140; C -1.043 2.017 -1.107; H -0.288 1.122 -2.997; H -1.884 -0.938 -2.387; H -3.103 -0.386 -0.058; H -2.246 2.029 0.770; H -0.503 2.952 -1.055"}}], "notes_on_the_results": {"doubts": ["In r²SCAN-D4, Sc⁺ slid away from the electronic state that it started in."]}, "run_times": ["search over shapes, conformers and spins, with the learned potential OrbMol-v2 (11 atoms): 35 s on 4 vCPUs (AMD EPYC).", "ωB97X-D3(BJ) relaxations of a neutral species, with its vibrations, and its single points in four functionals and with spin–orbit coupling, and its ions at that structure, its Hartree–Fock orbitals and its dipole in small fields, in PySCF (11 atoms): 1,277 s on 8 vCPUs (AMD EPYC).", "CCSD(T) in a quadruple-zeta basis, in PySCF, 6 runs (11 atoms): 802 to 1,661 s each on 16 vCPUs (AMD EPYC).", "search over the ions' shapes, conformers and spins, with the learned potential OrbMol-v2, 2 runs (10 to 11 atoms): 28 to 38 s each on 4 vCPUs (AMD EPYC).", "ωB97X-D3(BJ) relaxations of a cation, with its vibrations, and its single points in four functionals and with spin–orbit coupling, in PySCF (11 atoms): 933 s on 8 vCPUs (Intel Xeon).", "ωB97X-D3(BJ) relaxations of an anion, with its vibrations, and its single points in four functionals and with spin–orbit coupling, in PySCF (11 atoms): 1,711 s on 8 vCPUs (AMD EPYC).", "ωB97X-D3(BJ) relaxations of a neutral species, with its vibrations, and its single points in four functionals and with spin–orbit coupling, and its ions at that structure, its Hartree–Fock orbitals and its dipole in small fields, in PySCF, 2 runs (1 to 10 atoms): 86 to 519 s each on 4 vCPUs (AMD EPYC).", "CCSD(T) in a quadruple-zeta basis, in PySCF, 2 runs (1 atoms): 17 to 22 s each on 4 vCPUs (AMD EPYC).", "ωB97X-D3(BJ) relaxations of a cation, with its vibrations, and its single points in four functionals and with spin–orbit coupling, in PySCF, 2 runs (1 to 10 atoms): 31 to 537 s each on 4 vCPUs (AMD EPYC).", "ωB97X-D3(BJ) relaxations of an anion, in PySCF (1 atoms): 58 s on 4 vCPUs (Intel Xeon).", "CCSD(T) in a quadruple-zeta basis, in PySCF, 3 runs (10 atoms): 145 to 487 s each on 8 vCPUs (AMD EPYC, Intel Xeon).", "ωB97X-D3(BJ) relaxations of an anion, with its vibrations, and its single points in four functionals and with spin–orbit coupling, in PySCF (10 atoms): 441 s on 4 vCPUs (AMD EPYC)."]}